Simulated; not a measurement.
{"material": "amorphous Bi₅₈W₁₈Nb₁₂Ta₁₂ oxide", "family": "optical oxide films and glasses", "design": {"base": "Bi", "second": "Ta", "second_percent": 12, "third": "Nb", "third_percent": 12, "fourth": "W", "fourth_percent": 18}, "nominal_atomic_percent": {"Bi": 19.27, "Nb": 3.99, "O": 66.78, "Ta": 3.99, "W": 5.98}, "method": "One cell of this glass, which learned potentials quenched from the melt and DFT then relaxed. One cell's values scatter about the glass's. Springs kept the hot anions from pairing. So fast a quench leaves more disorder than a real glass has, and the composition may really crystallise or unmix. VASP then calculated the cells in r²SCAN+rVV10 at one k-point, without spin. A learned potential proposes how the ions follow a strain or a field, and directions in which it slides are pinned. That can leave one cell's modulus a fifth too high. The moduli are Voigt's averages, an upper bound. Neighbours are counted within 1.32 times the cation's usual distance to its three nearest anions, and their means are over the cations. The mean bond length averages each kind of bond's median. The formation energy is from the elements' crystals and molecules, with no correction. The electrons' responses are plain r²SCAN's. The spectrum is of independent electrons on a finer mesh, with the empty bands raised by HSE06's shift. Tauc's line is fitted where α is 30,000 to 200,000 per cm, and no gap is given where it ends well below the cells' lowest transitions. The index is at 633 nm, from ε∞ in a finite field, with that spectrum's dispersion.", "check_against_measurements": {"summary": "Against measurements on dense films and bulk glasses of oxides and oxynitrides, this method's mean error, and its root-mean-square error in a change, were: density 1% low and 5% (45 cases); Young's modulus 18% low and 21% (29 cases); index 1% high and 3% (34 cases); dielectric constant κ 3% low and 37% (76 cases); Tauc gap 13% low and 23% (31 cases, and 1 with no value). Over amorphous materials of all sorts, they were 1% high and 2% for 50 bond lengths, and 1% high and 13% for 53 coordination numbers. No formation energy or thermal conductivity was compared.", "properties": {"density": {"bar": "met", "least_change_taken_as_resolved": "12%"}, "Young's modulus": {"bar": "missed, with an error in a change of 21% (23% among films), against a bar of 11% and 64% for predicting no change", "least_change_taken_as_resolved": "26%"}, "refractive index": {"bar": "missed, with an error in a change of 4.1% among films, against a bar of 3.5% and 19% for predicting no change", "least_change_taken_as_resolved": "7%"}, "dielectric constant κ": {"bar": "missed, with an error in a change of 37% (45% among films), against a bar of 15% and 90% for predicting no change", "least_change_taken_as_resolved": "57%"}, "Tauc gap": {"bar": "missed, with an error in a change of 23%, against a bar of 9% and 39% for predicting no change", "least_change_taken_as_resolved": "26%"}, "mean bond length": {"bar": "missed, with an error in a change of 2.7% among films, against a bar of 2% and 22% for predicting no change", "least_change_taken_as_resolved": "4%"}, "mean coordination number": {"bar": "missed, with an error in a change of 13% (15% among films), against a bar of 10% and 69% for predicting no change", "least_change_taken_as_resolved": "17%"}}}, "atoms_in_the_cell": {"Bi": 18, "Nb": 4, "O": 65, "Ta": 4, "W": 6}, "density_g_per_cm3": 7.181, "mean_coordination": 5.625, "mean_bond_length_angstrom": 2.149, "formation_energy_ev_per_atom": -2.045, "hse06_gap_between_levels_at_gamma_ev": 3.829, "failures": ["It gave no response to a field. The electrons didn't reach self-consistency.", "It gave no elastic constants. They came out unstable, which this method's noise can cause."], "structure_from_the_learned_potential": {"cubic_cell_side_angstrom": 11.986, "positions_angstrom": {"Bi": [[8.926, 9.756, 3.596], [3.868, 11.444, 3.072], [2.132, 3.191, 9.617], [10.575, 1.891, 3.087], [10.23, 6.393, 2.248], [10.476, 11.682, 11.848], [5.996, 4.503, 8.82], [4.837, 1.802, 0.243], [5.016, 0.558, 8.792], [1.455, 6.523, 11.739], [8.117, 8.47, 0.03], [5.579, 8.157, 2.667], [5.425, 4.293, 3.576], [8.414, 11.851, 7.382], [7.765, 7.045, 5.645], [11.084, 5.58, 8.956], [2.062, 3.101, 2.788], [11.451, 8.483, 6.335]], "Nb": [[4.25, 9.944, 11.431], [7.305, 11.595, 1.16], [5.599, 8.947, 8.211], [4.65, 6.635, 11.008]], "O": [[5.235, 3.739, 5.78], [4.889, 9.069, 6.465], [9.881, 3.023, 5.088], [4.144, 6.037, 0.625], [1.001, 3.691, 0.656], [8.509, 10.574, 11.762], [5.255, 11.869, 4.821], [8.695, 6.705, 8.082], [0.356, 10.43, 1.078], [2.387, 10.452, 10.784], [2.001, 9.841, 3.387], [2.641, 3.551, 7.431], [9.905, 1.065, 10.275], [10.004, 9.369, 7.7], [11.565, 6.692, 7.223], [6.168, 3.853, 1.374], [11.002, 5.57, 0.407], [7.619, 1.114, 0.032], [6.989, 8.656, 4.316], [5.467, 8.482, 11.54], [7.654, 1.604, 6.355], [5.716, 0.214, 1.995], [0.726, 1.628, 9.183], [10.341, 1.07, 7.42], [11.556, 10.789, 10.145], [11.229, 10.07, 3.756], [5.304, 7.28, 8.85], [9.623, 8.356, 1.619], [3.051, 7.753, 10.798], [7.375, 8.63, 7.035], [6.044, 6.216, 3.92], [8.254, 5.905, 1.398], [9.604, 8.11, 10.203], [6.198, 11.092, 7.314], [3.799, 0.957, 6.919], [6.675, 3.387, 10.588], [8.928, 3.584, 11.848], [7.331, 9.238, 9.398], [1.042, 5.594, 9.927], [7.352, 3.435, 3.965], [0.646, 1.715, 3.282], [4.545, 10.014, 9.312], [3.061, 2.558, 4.785], [10.905, 1.821, 0.836], [7.99, 4.505, 6.594], [0.362, 7.717, 2.3], [0.319, 8.225, 11.075], [4.803, 9.676, 3.857], [11.263, 3.404, 10.598], [6.64, 6.001, 11.115], [5.251, 11.517, 11.45], [4.284, 5.024, 9.971], [1.07, 9.17, 8.445], [5.124, 2.715, 8.123], [9.096, 3.116, 9.043], [3.304, 1.803, 1.744], [8.685, 11.852, 2.323], [7.022, 9.648, 1.732], [9.663, 7.995, 5.064], [7.945, 10.908, 5.303], [10.638, 3.852, 2.299], [3.845, 9.995, 1.246], [11.524, 3.798, 7.943], [7.27, 0.97, 9.175], [3.609, 1.8, 10.426]], "Ta": [[10.948, 2.184, 8.754], [7.403, 4.676, 0.272], [6.045, 10.35, 5.455], [8.204, 2.126, 10.355]], "W": [[0.482, 9.496, 2.582], [11.217, 3.646, 0.388], [0.92, 9.624, 10.115], [8.186, 3.123, 5.551], [8.778, 8.379, 8.64], [3.837, 2.683, 6.419]]}}, "structure_relaxed_by_dft": {"cubic_cell_side_angstrom": 11.741, "positions_angstrom": {"Bi": [[8.595, 9.33, 3.463], [3.632, 0.062, 3.228], [2.178, 3.308, 9.023], [10.27, 1.704, 3.055], [9.886, 6.304, 2.388], [10.263, 11.331, 11.712], [5.988, 4.38, 8.471], [4.718, 1.997, 0.235], [4.856, 0.517, 8.824], [1.367, 6.226, 0.034], [7.906, 8.316, 11.583], [5.111, 8.332, 2.59], [5.258, 4.049, 3.358], [8.282, 11.602, 7.239], [7.026, 6.799, 5.405], [10.955, 5.447, 8.801], [1.844, 3.229, 2.895], [0.244, 8.46, 6.516]], "Nb": [[4.178, 9.688, 11.324], [7.056, 11.458, 1.161], [5.589, 8.85, 8.103], [4.422, 6.494, 10.566]], "O": [[5.488, 3.238, 5.444], [4.875, 8.884, 6.343], [9.555, 2.905, 4.964], [3.769, 5.66, 0.296], [0.981, 3.675, 0.796], [8.191, 10.442, 11.47], [4.899, 0.345, 5.028], [8.726, 6.537, 7.814], [0.056, 10.464, 1.698], [2.354, 10.383, 10.83], [1.878, 9.693, 3.805], [2.898, 3.546, 6.741], [9.777, 0.947, 10.008], [10.113, 9.139, 7.389], [11.684, 6.558, 7.134], [5.921, 3.838, 1.18], [10.806, 5.446, 0.292], [7.437, 1.245, 0.101], [6.565, 8.678, 4.314], [5.342, 8.167, 11.444], [7.472, 1.633, 6.338], [5.567, 0.413, 2.144], [0.861, 1.482, 8.869], [10.22, 0.953, 7.166], [11.492, 10.468, 9.925], [10.924, 9.034, 4.16], [5.198, 7.142, 8.612], [9.448, 8.277, 1.598], [2.95, 7.762, 10.557], [7.42, 8.7, 6.942], [5.82, 6.009, 3.76], [8.046, 5.827, 1.338], [9.499, 8.06, 9.932], [5.959, 10.967, 7.283], [3.403, 0.855, 7.13], [6.559, 3.322, 10.286], [8.815, 3.576, 11.54], [7.253, 8.945, 9.297], [1.173, 5.365, 9.827], [7.252, 3.229, 3.553], [0.621, 1.643, 3.281], [4.438, 9.818, 9.221], [3.166, 2.183, 4.471], [10.616, 1.672, 0.816], [7.73, 4.587, 6.185], [0.71, 7.553, 2.198], [0.339, 8.043, 11.001], [4.602, 9.96, 3.83], [11.152, 3.195, 10.376], [6.46, 5.902, 10.735], [5.283, 11.186, 11.416], [4.154, 4.898, 9.446], [1.421, 8.891, 8.328], [5.146, 2.516, 7.831], [8.987, 3.076, 8.774], [3.245, 2.122, 1.772], [8.588, 11.557, 2.186], [6.783, 9.475, 1.765], [8.713, 7.117, 4.149], [7.614, 10.914, 5.147], [10.326, 3.713, 2.257], [3.665, 9.635, 1.358], [11.513, 3.689, 7.77], [7.163, 0.884, 9.038], [3.473, 2.024, 10.244]], "Ta": [[10.868, 2.037, 8.529], [7.245, 4.633, 0.152], [5.795, 10.382, 5.379], [8.151, 2.059, 10.114]], "W": [[0.472, 9.198, 2.885], [10.944, 3.567, 0.391], [1.097, 9.339, 10.031], [7.83, 3.062, 5.304], [8.758, 8.23, 8.268], [3.978, 2.27, 6.144]]}}, "run_times": ["melt and quench on the learned potential PET-MAD-S 1.6 (with VASP's single points, to correct its pressure), 6 runs (97 to 102 atoms): 7,052 to 8,454 s each on 4 vCPUs (AMD EPYC).", "r²SCAN+rVV10 relaxation in VASP, 6 runs (97 to 102 atoms): 457 to 2,827 s each on 16 vCPUs (AMD EPYC, Intel Xeon).", "r²SCAN response to a field in VASP, 2 runs (102 atoms): 2,267 to 8,004 s each on 16 vCPUs (AMD EPYC).", "r²SCAN response to a field in VASP (again, by damped steps, as the Born charges had missed their sum rule) (102 atoms): 5,253 s on 16 vCPUs (AMD EPYC).", "r²SCAN+rVV10 force constants in VASP (102 atoms): 822 s on 16 vCPUs (AMD EPYC).", "r²SCAN+rVV10 elastic constants in VASP, 4 runs (97 to 102 atoms): 723 to 1,968 s each on 16 vCPUs (AMD EPYC, Intel Xeon).", "HSE06 levels in VASP, 4 runs (97 to 102 atoms): 267 to 430 s each on 16 vCPUs (AMD EPYC, Intel Xeon).", "r²SCAN optical spectrum in VASP, 4 runs (97 to 102 atoms): 733 to 1,125 s each on 16 vCPUs (AMD EPYC).", "r²SCAN response to a field in VASP, with no result, 2 runs: 6,127 to 8,034 s each on 16 vCPUs (AMD EPYC).", "r²SCAN+rVV10 elastic constants in VASP, with no result: 1,253 s on 16 vCPUs (AMD EPYC).", "r²SCAN response to a field in VASP (again, by damped steps, as the Born charges had missed their sum rule), with no result: 4,480 s on 16 vCPUs (AMD EPYC)."]}